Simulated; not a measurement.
{"material": "amorphous Si₂N₂O", "defect": "interstitial Na", "method": "These results are calculated by density functional theory, in the hybrid HSE06 unless a key names another functional. The film is modelled by 6 periodic cells, with no surface, which were chosen from 32 for a low energy, a wide gap and few dangling bonds. First the learned potential PET-MAD-S 1.6 quenched 1 from the melt at about 60 K/ps, with springs to keep hot anions from pairing; learned NEP potentials quenched 5 from the melt at about 4 K/ps and a chosen density, with springs against gas molecules, and the learned PET-MAD-S 1.6 annealed those. r²SCAN then aged each by keeping whichever of over 100 local disturbances lowered it, and r²SCAN+rVV10 relaxed it to zero stress. Plain r²SCAN then relaxed its atoms once more. Each site is a random hollow of a cell. The film only relaxes about the defect, and isn't melted or annealed with it, so an impurity that was there during growth may be bonded otherwise. The search can move the defect by a bond or more, and to another place at each charge. Our plane-wave PAW DFT code relaxed each charge at fixed volume and spin, first in r²SCAN (500 eV) from distorted starts and from the neighbouring charges' structures, and then in HSE06 (450 eV) from the best of those, at the k-point (¼, ¼, ¼), with Γ too for the band edges. Spin–orbit coupling and zero-point motion are left out. Charged cells have Kumagai and Oba's correction, and vertical levels that of Gake et al., both in our own code, with the film's dielectric constants from perturbation theory in r²SCAN, at Γ in one to three of its cells.", "known_error": "In our tests, mostly on vacancies, H and main-group guests in oxides and nitrides, a site's thermodynamic level in HSE06 moved by 0.05 eV in VASP at the same structures (root mean square), by 0.2 in a cell four times as large, and by 0.2 with 60% more starts, which moved a mean of six sites by 0.1. Most hardly moved, and a few by 1 eV or more. Those starts moved HSE06's vertical levels by 0.4 eV, and formation energies in both HSE06 and r²SCAN by 0.2, apart from two sites in Si₃N₄. Where we compared them, HSE06's gaps of such cells lay from about 1.5 eV under measured ones (SiO₂ and AlN) to about 1 over (Nb₂O₅), so whether a level near an edge is in a real film's gap isn't settled.", "check_against_measurements": "We found no measured level of an identified defect in an amorphous nitride. In HSE06, eleven vertical levels in amorphous oxides were 0.9 eV from measured absorption, photoemission and detrapping energies (root mean square), which misses our bar of 0.6, though an absorption also has the attraction that these leave out. The error in a change was 1.2 eV, against 2.1 for predicting none. HSE06's thermodynamic levels in two silicate glasses failed against redox potentials in melts: under 80% of pairs were in order, and changes were worse than predicting none. A melt compensates each charge and these cells don't, and the errors follow the defect's charge, by about 1 eV for each unit.", "definitions": "A level is the Fermi level at which two relaxed charges are equal in energy, whatever barrier lies between them. A vertical level keeps the atoms of its first charge, and has no attraction between electron and hole. Each method's edges are its own highest filled and lowest empty levels of the same cell with nothing added. They can be tail states, and they and the film's own traps can lie on the miscoordinated atoms that a fast quench leaves. U is the level at which a charge gains an electron less that at which it loses one. It is given only at sites where every carrier is on or beside the defect, and the spin on the Na changes in both steps with no bond between anions made or broken, so its mean needn't be the difference of the mean levels. A carrier counts as spread if under about half of it lies in a sphere of 15 atoms' volume. So small a cell can't hold a shallow, hydrogen-like state. A state with no unpaired electron is spin-restricted. Each method has its own state of each charge, which is the lowest that it found, except that one with a spread carrier has to be 0.7 eV lower to count, and one with a carrier trapped elsewhere 0.5 eV. Charges that weren't tried can be lower, as the film itself can trap further carriers. A bond is any contact within 0.45 Å of the covalent radii's sum that no third atom bridges at over 80°. Formation energies have the Fermi level at the method's own valence edge, and exchange atoms with bcc Na. They leave out what the glass itself gained, where undoing the defect shows a gain. If the Na held all the change, its formal valence would be the charge. An atom's spin or share is that in its Voronoi cell.", "charges_tried": ["+1", "0"], "site": "4 of 6", "place_angstrom": [5.32, 1.01, 0.74], "the_host_cells_atoms_by_number_of_bonds_in_r2scan": {"N": {"2": 1, "3": 42, "4": 1}, "O": {"2": 21, "3": 1}, "Si": {"4": 43, "5": 1}}, "structure_before_relaxing_made_from_the_r2scan_host": {"lattice_angstrom": [[10.914, -0.054, 0.13], [-0.053, 10.966, 0.241], [0.13, 0.241, 10.804]], "positions_angstrom": {"N1": [7.07, 7.89, 7.65], "N2": [8.35, 8.56, 3.06], "N3": [9.15, 5.31, 3.82], "N4": [4.66, 2.95, 1.29], "N5": [0.16, 7.31, 9.92], "N6": [0.18, 7.77, 3.77], "N7": [9.4, 1.36, 2.13], "N8": [4.72, 7.59, 9.45], "N9": [7.15, 4.11, 5.3], "N10": [1.96, 6.48, 0.44], "N11": [10.13, 6.5, 1.86], "N12": [2.48, 6.41, 8.42], "N13": [0.32, 10.53, 9.38], "N14": [7.04, 9.57, 5.29], "N15": [10.69, 0.41, 7.08], "N16": [4.58, 2.88, 9.33], "N17": [0.65, 8.8, 1.21], "N18": [1.11, 5.06, 3.79], "N19": [4.57, 0.67, 7.57], "N20": [6.7, 1.43, 5.86], "N21": [6.26, 9.37, 9.93], "N22": [10.74, 10.15, 3.73], "N23": [9.74, 8.45, 8.15], "N24": [2.72, 9.41, 2.91], "N25": [6.81, 4.29, 10.28], "N26": [9.08, 0.67, 4.9], "N27": [0.22, 2.04, 4.36], "N28": [8.83, 8.58, 10.92], "N29": [4.14, 2.86, 6.56], "N30": [2.09, 1.67, 8.58], "N31": [4.63, 4.91, 4.65], "N32": [6.81, 4.12, 2.55], "N33": [9.22, 5.74, 6.67], "N34": [9.28, 2.9, 6.58], "N35": [4.42, 7.42, 1.33], "N36": [1.86, 0.17, 0.3], "N37": [9.03, 4.03, 0.93], "N38": [4.16, 11.0, 5.42], "N39": [3.83, 0.69, 2.48], "N40": [4.1, 5.25, 10.42], "N41": [7.07, 0.14, 3.15], "N42": [5.15, 9.08, 3.41], "N43": [2.75, 3.19, 3.56], "N44": [4.99, 5.14, 7.8], "O45": [4.12, 9.87, 0.55], "O46": [9.26, 8.27, 5.68], "O47": [2.71, 5.19, 6.16], "O48": [7.08, 1.91, 0.96], "O49": [8.5, 10.62, 9.13], "O50": [2.2, 10.32, 7.25], "O51": [0.53, 4.55, 7.42], "O52": [0.39, 3.21, 2.02], "O53": [0.66, 7.03, 6.59], "O54": [3.16, 6.91, 3.8], "O55": [2.4, 3.08, 10.89], "O56": [7.64, 10.5, 0.95], "O57": [7.62, 6.35, 1.67], "O58": [9.33, 3.99, 8.99], "O59": [6.92, 3.19, 7.84], "O60": [5.27, 2.46, 3.88], "O61": [7.24, 6.82, 5.12], "O62": [8.61, 6.26, 9.69], "O63": [4.64, 9.01, 7.33], "O64": [10.91, 2.27, 10.65], "O65": [2.31, 8.95, 9.78], "O66": [3.49, 5.1, 2.18], "Si67": [10.14, 1.57, 5.9], "Si68": [4.92, 8.69, 10.79], "Si69": [10.18, 0.81, 3.57], "Si70": [3.12, 10.66, 1.51], "Si71": [9.83, 4.28, 7.47], "Si72": [10.1, 2.67, 1.21], "Si73": [4.06, 10.4, 3.85], "Si74": [8.49, 4.71, 10.17], "Si75": [4.24, 4.56, 6.29], "Si76": [7.34, 8.14, 6.09], "Si77": [5.95, 3.99, 4.05], "Si78": [0.45, 7.12, 0.78], "Si79": [3.76, 2.05, 8.1], "Si80": [3.02, 5.13, 3.75], "Si81": [7.46, 0.29, 4.84], "Si82": [9.49, 7.61, 9.65], "Si83": [1.08, 3.31, 3.5], "Si84": [1.27, 9.93, 10.63], "Si85": [4.96, 1.43, 6.0], "Si86": [6.85, 9.4, 3.58], "Si87": [3.91, 3.59, 10.72], "Si88": [3.82, 10.33, 7.02], "Si89": [7.53, 2.85, 6.39], "Si90": [4.01, 2.37, 2.79], "Si91": [1.83, 7.37, 9.63], "Si92": [4.12, 6.09, 8.93], "Si93": [8.19, 5.49, 5.26], "Si94": [9.91, 10.19, 8.44], "Si95": [7.82, 0.76, 1.75], "Si96": [9.74, 8.76, 4.12], "Si97": [0.96, 9.08, 2.88], "Si98": [5.79, 8.5, 8.45], "Si99": [8.3, 4.97, 2.28], "Si100": [8.69, 7.56, 1.66], "Si101": [5.88, 3.93, 8.82], "Si102": [3.5, 6.02, 0.91], "Si103": [1.57, 5.78, 7.13], "Si104": [6.31, 3.32, 1.07], "Si105": [1.55, 1.88, 10.25], "Si106": [3.93, 7.98, 2.88], "Si107": [10.0, 7.32, 6.88], "Si108": [7.79, 9.88, 10.4], "Si109": [1.26, 0.34, 7.84], "Si110": [10.73, 6.05, 3.49], "Na111": [5.32, 1.01, 0.74]}}, "gap_in_hse06_ev": 4.78, "gap_in_r2scan_ev": 3.81, "levels": [{"charges": "+1/0", "above_valence_edge_in_hse06_ev": 3.72, "below_conduction_edge_in_hse06_ev": 1.06, "above_valence_edge_in_r2scan_ev": 2.96, "notes_on_hse06": ["Here a carrier lies mainly on the film's atoms beyond the defect's first neighbours at charge 0, in a trap that the film has anyway or that the defect made."]}], "states_in_hse06": [{"charge": "+1", "unpaired_electrons": 0, "lowest_of_the_charges_tried_at_fermi_levels": "below 3.72 eV", "formation_energy_in_r2scan_ev": -3.41, "correction_included_in_hse06_ev": 0.4, "bonds_of_the_added_Na": "N at 2.43, N at 2.46, N at 2.55, O at 2.64, O at 2.67 Å", "unpaired_electrons_tried_in_either_method": [0], "starts": {"HSE06": 1, "r²SCAN": 7}, "largest_force_ev_per_angstrom": 0.039, "relaxed_positions_of_atoms_that_moved_over_0.15_angstrom": {"Na111": [5.78, 0.64, -1.06]}}, {"charge": "0", "unpaired_electrons": 1, "carriers": "some trapped elsewhere in the film", "lowest_of_the_charges_tried_at_fermi_levels": "above 3.72 eV", "formation_energy_in_r2scan_ev": -0.45, "bonds_of_the_added_Na": "N at 2.45, N at 2.45, N at 2.57, O at 2.60, O at 2.61, O at 2.75 Å", "atoms_with_most_spin": [{"atom": "Si86", "spin": 0.5, "from_the_added_atom_angstrom": 4.8, "bonds": "N at 1.79, N at 1.81, N at 1.82, N at 1.90 Å"}, {"atom": "N2", "spin": 0.11, "from_the_added_atom_angstrom": 5.6, "bonds": "Si at 1.70, Si at 1.71, Si at 1.90 Å"}], "unpaired_electrons_tried_in_either_method": [1], "starts": {"HSE06": 2, "r²SCAN": 15}, "largest_force_ev_per_angstrom": 0.015, "relaxed_positions_of_atoms_that_moved_over_0.15_angstrom": {"N42": [4.98, 9.09, 3.6], "O56": [7.76, 10.61, 0.81], "Si86": [6.77, 9.32, 3.37], "Na111": [5.77, 0.64, -0.98]}}]}